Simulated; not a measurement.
{"material": "amorphous Hf₈₈Y₁₂ oxide", "family": "amorphous high-κ oxides", "design": {"base": "Hf", "second": "Y", "second_percent": 12, "third": null, "third_percent": 0, "fourth": null, "fourth_percent": 0, "nitrogen": 0}, "nominal_atomic_percent": {"Hf": 29.93, "O": 65.99, "Y": 4.08}, "method": "One cell of this glass, which learned potentials quenched from the melt and DFT then relaxed. One cell's values scatter about the glass's. Springs kept the hot anions from pairing. So fast a quench leaves more disorder than a real glass has, and the composition may really crystallise or unmix. VASP then calculated the cells in r²SCAN+rVV10 at one k-point, without spin. A learned potential proposes how the ions follow a strain or a field, and directions in which it slides are pinned. That can leave one cell's modulus a fifth too high. The moduli are Voigt's averages, an upper bound. Neighbours are counted within 1.32 times the cation's usual distance to its three nearest anions, and their means are over the cations. The mean bond length averages each kind of bond's median. The formation energy is from the elements' crystals and molecules, with no correction. The electrons' responses are plain r²SCAN's. The spectrum is of independent electrons on a finer mesh, with the empty bands raised by HSE06's shift. Tauc's line is fitted where α is 30,000 to 200,000 per cm, and no gap is given where it ends well below the cells' lowest transitions. The index is at 633 nm, from ε∞ in a finite field, with that spectrum's dispersion.", "check_against_measurements": {"summary": "Against measurements on dense films and bulk glasses of oxides and oxynitrides, this method's mean error, and its root-mean-square error in a change, were: density 1% low and 5% (45 cases); Young's modulus 18% low and 21% (29 cases); index 1% high and 3% (34 cases); dielectric constant κ 3% low and 37% (76 cases); Tauc gap 13% low and 23% (31 cases, and 1 with no value). Over amorphous materials of all sorts, they were 1% high and 2% for 50 bond lengths, and 1% high and 13% for 53 coordination numbers. No formation energy or thermal conductivity was compared.", "properties": {"density": {"bar": "met", "least_change_taken_as_resolved": "12%"}, "Young's modulus": {"bar": "missed, with an error in a change of 21% (23% among films), against a bar of 11% and 64% for predicting no change", "least_change_taken_as_resolved": "26%"}, "refractive index": {"bar": "missed, with an error in a change of 4.1% among films, against a bar of 3.5% and 19% for predicting no change", "least_change_taken_as_resolved": "7%"}, "dielectric constant κ": {"bar": "missed, with an error in a change of 37% (45% among films), against a bar of 15% and 90% for predicting no change", "least_change_taken_as_resolved": "57%"}, "Tauc gap": {"bar": "missed, with an error in a change of 23%, against a bar of 9% and 39% for predicting no change", "least_change_taken_as_resolved": "26%"}, "mean bond length": {"bar": "missed, with an error in a change of 2.7% among films, against a bar of 2% and 22% for predicting no change", "least_change_taken_as_resolved": "4%"}, "mean coordination number": {"bar": "missed, with an error in a change of 13% (15% among films), against a bar of 10% and 69% for predicting no change", "least_change_taken_as_resolved": "17%"}}}, "atoms_in_the_cell": {"Hf": 30, "O": 66, "Y": 4}, "density_g_per_cm3": 9.103, "youngs_modulus_gpa": 169.55, "mean_coordination": 6.588, "mean_bond_length_angstrom": 2.133, "formation_energy_ev_per_atom": -3.777, "bulk_modulus_gpa": 143.096, "shear_modulus_gpa": 65.085, "failures": [], "structure_from_the_learned_potential": {"cubic_cell_side_angstrom": 10.755, "positions_angstrom": {"Hf": [[5.844, 0.388, 8.315], [10.331, 8.233, 7.468], [4.397, 8.29, 7.201], [2.672, 5.046, 2.906], [0.067, 1.235, 10.181], [1.855, 1.492, 2.197], [7.687, 10.683, 0.268], [10.684, 4.146, 4.433], [0.217, 8.851, 10.667], [5.277, 5.756, 4.997], [7.889, 5.507, 6.871], [9.231, 0.631, 6.659], [0.234, 4.493, 0.11], [8.474, 6.602, 10.455], [6.753, 2.587, 5.889], [10.319, 3.575, 7.669], [3.75, 10.38, 4.818], [1.757, 10.613, 7.545], [2.082, 7.413, 5.031], [10.698, 6.838, 2.452], [5.127, 5.058, 0.267], [3.688, 8.181, 2.179], [2.545, 5.791, 8.053], [7.297, 8.84, 6.271], [10.141, 9.753, 3.77], [8.332, 1.504, 2.87], [7.224, 8.412, 2.652], [4.678, 3.42, 8.33], [3.415, 0.214, 10.335], [7.881, 5.118, 2.965]], "O": [[3.8, 10.078, 8.299], [9.641, 10.272, 10.278], [7.157, 4.583, 4.896], [3.624, 1.296, 3.714], [1.95, 1.058, 9.162], [9.216, 1.555, 0.941], [6.047, 3.761, 9.754], [3.403, 9.076, 0.415], [1.69, 3.129, 3.482], [9.965, 3.061, 9.666], [0.135, 9.953, 6.267], [9.12, 3.324, 3.322], [1.319, 10.716, 0.566], [8.72, 7.305, 6.636], [2.684, 0.791, 6.074], [10.621, 1.294, 7.983], [8.524, 2.651, 6.907], [3.755, 7.292, 8.798], [1.022, 2.648, 0.695], [6.519, 6.602, 3.554], [0.712, 4.893, 2.077], [7.502, 1.104, 9.313], [5.093, 1.94, 6.818], [5.642, 10.419, 10.327], [5.319, 9.417, 5.608], [8.464, 6.854, 1.861], [6.234, 6.994, 6.421], [4.709, 6.825, 1.107], [1.993, 6.972, 2.315], [3.665, 6.52, 6.3], [0.874, 4.834, 8.871], [7.129, 0.482, 6.53], [1.552, 5.429, 4.647], [6.145, 9.027, 8.105], [8.626, 5.155, 8.671], [9.184, 0.709, 4.63], [3.804, 4.128, 1.542], [2.736, 9.017, 6.245], [6.561, 6.348, 10.089], [6.659, 1.975, 3.989], [9.621, 5.78, 3.805], [10.482, 8.81, 1.923], [8.172, 8.833, 4.431], [5.393, 9.156, 2.682], [3.101, 4.071, 7.182], [6.806, 1.48, 1.385], [3.696, 4.811, 9.552], [3.83, 6.65, 3.82], [8.742, 9.633, 7.461], [9.055, 4.781, 0.624], [0.678, 0.375, 3.272], [6.561, 4.222, 1.652], [0.636, 3.014, 6.025], [9.559, 7.854, 9.313], [9.691, 4.828, 6.192], [3.618, 1.308, 1.201], [8.342, 10.235, 2.37], [4.523, 1.665, 9.262], [1.025, 9.118, 8.794], [0.072, 6.727, 0.325], [6.044, 4.326, 7.001], [0.269, 7.986, 4.297], [4.3, 4.092, 4.256], [1.131, 6.974, 6.936], [7.405, 8.637, 0.479], [2.731, 9.114, 3.738]], "Y": [[5.096, 2.457, 2.435], [7.868, 3.056, 10.557], [5.361, 8.246, 10.208], [2.811, 2.816, 5.411]]}}, "structure_relaxed_by_dft": {"cubic_cell_side_angstrom": 10.727, "positions_angstrom": {"Hf": [[5.83, 0.39, 8.276], [10.302, 8.218, 7.455], [4.393, 8.258, 7.176], [2.666, 5.023, 2.907], [0.068, 1.235, 10.151], [1.857, 1.486, 2.186], [7.674, 10.65, 0.258], [10.657, 4.123, 4.413], [0.241, 8.833, 10.653], [5.261, 5.736, 4.985], [7.868, 5.493, 6.854], [9.211, 0.642, 6.645], [0.228, 4.48, 0.127], [8.452, 6.589, 10.43], [6.741, 2.588, 5.861], [10.303, 3.579, 7.653], [3.751, 10.33, 4.776], [1.754, 10.593, 7.517], [2.072, 7.384, 5.024], [10.658, 6.825, 2.457], [5.119, 5.05, 0.267], [3.666, 8.154, 2.172], [2.534, 5.779, 8.033], [7.285, 8.824, 6.26], [10.116, 9.722, 3.782], [8.307, 1.489, 2.858], [7.18, 8.391, 2.649], [4.654, 3.416, 8.306], [3.421, 0.21, 10.299], [7.869, 5.104, 2.945]], "O": [[3.801, 10.05, 8.274], [9.624, 10.245, 10.256], [7.145, 4.564, 4.885], [3.601, 1.277, 3.677], [1.957, 1.064, 9.139], [9.193, 1.546, 0.931], [6.025, 3.751, 9.724], [3.384, 9.039, 0.408], [1.688, 3.116, 3.47], [9.937, 3.062, 9.645], [0.134, 9.934, 6.223], [9.088, 3.308, 3.315], [1.326, 10.682, 0.563], [8.699, 7.286, 6.626], [2.705, 0.774, 6.046], [10.603, 1.288, 7.973], [8.498, 2.653, 6.891], [3.724, 7.289, 8.781], [1.018, 2.644, 0.697], [6.502, 6.582, 3.542], [0.682, 4.872, 2.105], [7.496, 1.093, 9.268], [5.082, 1.938, 6.795], [5.625, 10.39, 10.298], [5.314, 9.398, 5.604], [8.454, 6.848, 1.867], [6.216, 6.977, 6.4], [4.749, 6.826, 1.13], [1.99, 6.936, 2.289], [3.659, 6.489, 6.288], [0.87, 4.824, 8.853], [7.113, 0.477, 6.506], [1.55, 5.403, 4.646], [6.141, 8.999, 8.086], [8.605, 5.153, 8.666], [9.148, 0.71, 4.618], [3.78, 4.124, 1.526], [2.737, 8.989, 6.22], [6.541, 6.329, 10.052], [6.637, 1.961, 3.969], [9.588, 5.759, 3.808], [10.459, 8.801, 1.924], [8.15, 8.805, 4.415], [5.349, 9.165, 2.741], [3.072, 4.052, 7.162], [6.788, 1.481, 1.36], [3.685, 4.816, 9.527], [3.816, 6.639, 3.814], [8.732, 9.615, 7.448], [9.019, 4.769, 0.661], [0.65, 0.392, 3.258], [6.532, 4.214, 1.644], [0.626, 2.979, 6.005], [9.543, 7.838, 9.299], [9.668, 4.814, 6.177], [3.615, 1.325, 1.174], [8.307, 10.201, 2.357], [4.517, 1.661, 9.229], [1.026, 9.106, 8.76], [0.077, 6.697, 0.32], [6.018, 4.325, 6.975], [0.263, 7.944, 4.288], [4.291, 4.078, 4.233], [1.129, 6.958, 6.924], [7.374, 8.603, 0.483], [2.686, 9.079, 3.72]], "Y": [[5.084, 2.453, 2.416], [7.842, 3.049, 10.529], [5.341, 8.221, 10.169], [2.807, 2.794, 5.396]]}}, "run_times": ["melt and quench on the learned potential PET-MAD-S 1.6, 6 runs (100 atoms): 3,780 to 5,684 s each on 4 vCPUs (Intel Xeon).", "r²SCAN+rVV10 relaxation in VASP, 6 runs (100 atoms): 290 to 1,684 s each on 16 vCPUs (AMD EPYC, Intel Xeon).", "r²SCAN response to a field in VASP, 4 runs (100 atoms): 1,002 to 2,289 s each on 16 vCPUs (AMD EPYC, Intel Xeon).", "r²SCAN+rVV10 force constants in VASP, 4 runs (100 atoms): 783 to 890 s each on 16 vCPUs (AMD EPYC, Intel Xeon).", "r²SCAN+rVV10 elastic constants in VASP, 6 runs (100 atoms): 756 to 1,644 s each on 16 vCPUs (AMD EPYC, Intel Xeon).", "HSE06 levels in VASP, 4 runs (100 atoms): 243 to 394 s each on 16 vCPUs (AMD EPYC, Intel Xeon).", "r²SCAN optical spectrum in VASP, 4 runs (100 atoms): 603 to 820 s each on 16 vCPUs (AMD EPYC, Intel Xeon)."]}